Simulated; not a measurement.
{"formula": "MnSbS2", "space_group": "P2/c", "property": "band gap", "method": {"name": "HSE06, without phonons or spin–orbit coupling", "program": "dft", "known_error": "In our tests HSE06 left no gap in two magnets that are measured to have one of about 1 eV or more."}, "notes": ["The calculation keeps the crystal's symmetry, so it could miss a gap that needs orbitals or charges to order, or atoms to pair.", "The remaining notes are on the crystal's structure and ground state.", "Without a U, r²SCAN can turn an insulating sulfide or selenide with moments into a metal, as r²SCAN did GaV₄S₈ in our tests, though most such metals had no gap in HSE06 either.", "r²SCAN can give a metal moments that are too large, or that the real one lacks, and can choose the wrong order."], "caution": "The crystal's structure or ground state is in some doubt; see the notes after the results.", "structure": {"cell": {"a": 8.104, "b": 3.324, "c": 6.366, "beta": 101.99}, "sites": [["Mn", "2e", 0, 0.2357, 0.25], ["Sb", "2b", 0.5, 0.5, 0], ["S", "4g", 0.1702, 0.2687, 0.9502]], "relaxed_in": "r²SCAN", "starting_structure": "a calculated one from the Alexandria database"}, "values": {"band_gap_eV": 0.0}, "ground_state": {"method": "r²SCAN", "program": "dft", "energy_above_hull_meV_per_atom": 139, "band_gap_eV": 0.0, "band_gap_with_spin_orbit_eV": 0.0, "magnetic_order": "antiferromagnetic"}, "notes_on_the_results": {"notes": ["The remaining notes are on the crystal's structure and ground state.", "In its magnetic order, a distortion strains the crystal by up to 0.5% and shifts atoms by up to 0.01 Å, which is averaged out in the structure that is given."]}, "run_times": {"this_property": ["HSE06 single point with band energies, 2 runs (16 atoms, 48 k-points, bands at 8 k-points, spin-polarised): 33 to 64 s each on 32 vCPUs.", "PBEsol+U single point, 2 runs (16 atoms, 12 k-points, spin-polarised): 9 to 11 s each on 4 vCPUs (Intel Xeon).", "PBEsol+U search for the lowest filling of the orbitals (16 atoms, 12 k-points, spin-polarised, light settings): 42 s on 4 vCPUs (Intel Xeon).", "Together these used 56 vCPU-minutes."]}}